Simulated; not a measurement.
{"material": "amorphous Hf₀.₇Ge₀.₃O₁.₄₅N₀.₃₆ on 4H-SiC", "family": "amorphous insulators on GaN and silicon carbide", "design": {"channel": "4H-SiC", "host": "Hf", "guest": "Ge", "share": 0.3, "nitrogen": 0.2}, "what": "band alignment of amorphous Hf₀.₇Ge₀.₃O₁.₄₅N₀.₃₆ on 4H-SiC(0001)", "method": "The line-up is the mean of 10 stacks in r²SCAN, and the insulator's edges are the median of 6 vibrating cells in dielectric-dependent PBE0. All were quenched with the learned potential PET-MAD. The channel's edges are HSE06's, with spin–orbit coupling. The code is our DFT code, but for the channel's lattice and spin–orbit shift and the permittivity, which are VASP's. The interfaces are abrupt, with no interlayer. A stack has a gap if r²SCAN gives it over 0.3 eV at its one k-point. The others are averaged in, and the barriers are unsound if they are the majority. The optical permittivity is from r²SCAN in VASP.", "check_against_measurements": {"summary": "Barriers for holes were compared with 18 photoemission values from three groups, mostly of simple oxides on GaN. A change of insulator within one group's values was 0.63 eV off, against 1.03 eV for predicting no change, but among the metal oxides alone it was hardly better than predicting no change. Barriers for electrons failed the same check (1.6 eV off, no better than no change), and oxynitrides, the interface's own dipole and the other properties are unchecked.", "properties": {"barrier for holes": {"bar": "missed, with an error in a change of 0.63 eV, where 0.5 was allowed and predicting no change gives 1.03", "least_change_taken_as_resolved": "0.65 eV"}}, "failed": {"barrier for electrons": "an error in a change of 1.63 eV, against a bar of 0.50 and 1.60 for predicting no change"}}, "known_limit": "Against 12 measured cases on GaN and SiC, ten of this method's conduction edges were within about 0.8 eV, as often high as low. MgO's was about 3 eV too low, and that of an oxide of Al and Ti 1.5 eV too high. So a change in the barrier for electrons between insulators was no better than predicting none.", "caveats": ["By our own rule, a cell is partly crystallised if its cations' strongest Bragg peak is over half a perfect crystal's. Glassy ones have 0.15 to 0.4 of it, and some lie between.", "The hybrid's gaps of these glasses can miss those of real films by about 2 eV either way. Silica's is 9.9 eV against a measured 8.9 (Afanas'ev and Stesmans, 2000), and MgO's barriers on GaN are 2.3 eV for holes and 0.1 for electrons, against a measured 1.2 and 2.8 (Supardan and colleagues, 2019)."], "against_photoemission": "This very pair wasn't compared. In the check's HfO₂ on 4H-SiC, the insulator's conduction edge over the channel's valence edge is 0.23 eV above one group's measured value, and the barrier for holes is 0.57 eV above one group's measured value. Nitrogen moves the valence edge, and this design may miss by another amount.", "percent_of_stacks_with_a_gap": 60.0, "channel_gap_ev": 3.137, "values": {"electron_barrier_ev": 0.414, "hole_barrier_ev": 1.341, "insulator_gap_ev": 4.891, "density_g_cm3": 7.678, "optical_permittivity": 4.184}, "standard_errors_of_sampling": {"electron_barrier_ev": 0.137, "hole_barrier_ev": 0.126, "insulator_gap_ev": 0.151, "density_g_cm3": 0.093, "optical_permittivity": 0.06}, "partly_crystallised_but_counted_with_the_rest": {"stacks": "0 of 10", "cells_of_the_glass": "0 of 6"}, "definitions": "The barrier for holes is the channel's valence edge less the insulator's, and that for electrons is the insulator's conduction edge less the channel's. By our own rule, the glass's valence edge passes over one filled level for every 20 anions, which in oxides usually puts it 0.2 to 0.7 eV under the highest, and with nitrogen can put it further. Its conduction edge passes over up to as many empty levels that are spread over fewer than ten atoms.", "run_times": ["r²SCAN and HSE06 on the channel's crystal in our DFT code (8 atoms): 8 s on 16 vCPUs (Intel Xeon).", "melt, quench and vibrations of the glass with PET-MAD, 6 runs (104 atoms): 979 to 2,378 s each on 4 vCPUs (AMD EPYC, Intel Xeon).", "r²SCAN relaxation of the glass in our DFT code, 6 runs (104 atoms): 455 to 1,725 s each on 16 vCPUs (Intel Xeon).", "levels of the glass in our DFT code, once with HSE06 and twice with dielectric-dependent PBE0, 6 runs (104 atoms): 422 to 875 s each on 16 vCPUs (AMD EPYC, Intel Xeon).", "melt and quench of the insulator on the channel with PET-MAD, 10 runs (283 atoms): 790 to 2,731 s each on 16 vCPUs (AMD EPYC, Intel Xeon).", "r²SCAN relaxation of the stack in our DFT code, 10 runs (379 atoms): 293 to 1,492 s each on 16 vCPUs (Intel Xeon)."]}